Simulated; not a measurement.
{"material": "ScRe₂ on GaP(001)", "family": "metallic compounds on III–V and II–VI semiconductors", "design": {"semiconductor": "GaP", "face": "(001)", "contact": "ScRe2"}, "name": "ScRe₂ on GaP(001)", "semiconductor": "GaP", "semiconductor_face": "(001)", "contact": "ScRe2", "contact_structure": "relaxed from COD 1522214", "contact_space_group": "P6_3/mmc", "spin": "none, so any magnetic order is left out", "terminating_element": null, "segregated_element": null, "method": "Periodic cells of alternating semiconductor and contact, each with two interfaces and its own orientation of the contact, which takes the strain. The learned potential PET-MAD chose each cell's endings and arrangement. Our DFT code then relaxed all but the semiconductor's middle in r²SCAN (PAW, 480 eV). A barrier joins r²SCAN's Fermi level to the bulk's HSE06 band edges through the electrostatic potential in that middle, with spin–orbit coupling in the valence edge. It and the interface energy are means of the cell's two interfaces. The interface energy is against the bulk semiconductor and the strained contact, whose strain energy is the learned potential's, at the chemical potentials given, which are in the middle of any range that is left free, and against the pure element for any added atoms. That with no reservoir has each cell at the potentials that favour it least, of those that the two crystals allow. A relaxation has settled once its forces are under 0.12 eV/Å and the next step promises under 0.03 eV, or once they are under 0.35 eV/Å and two steps have gained under 0.03 eV.", "check_against_measurements": {"summary": "This method failed its comparison with measurements on such contacts. Against 47 published barriers of cleanly laid contacts on III–V crystals, nearly all pure metals and two on an antimony-covered face, it was 0.30 eV off (root mean square), and 0.19 eV too low on average. The difference between two contacts on one crystal was 0.22 eV off, which is worse than the 0.17 eV of predicting none, though the difference between two semiconductors under one metal did beat that. These compounds, the ordered alloys and interface energies are unchecked. So these values are this method's, and aren't known to be a real contact's.", "properties": {}}, "notes": ["every interface is clean and at 0 K; the search lets the outer 3 to 4 Å of each crystal mix, which for a reactive metal can take up most or all of the contact, as that may be only 11 Å thick", "the search is short and can miss the lowest arrangement, and the barriers have no image lowering or band bending", "the k-mesh is shifted to leave out the zone's centre, so states at a band's very edge aren't sampled; a negative barrier means that the Fermi level lies in the band, and its size is rough", "VASP supplied the band edges' small steps from the k-mesh to the true extrema, and the spin–orbit shift"], "caution": "Some of these results are doubtful; see the notes after them.", "electron_barrier_eV": 1.08, "hole_barrier_eV": 1.16, "hse06_band_gap_eV": 2.23, "interface_energy_J_per_m2": 0.21, "interface_energy_with_no_reservoir_J_per_m2": 0.92, "values_are": "means over the cells", "cells_without_a_result": 0, "barrier_standard_error_eV": 0.16, "barrier_standard_error_is": "from the difference between a cell's two interfaces", "chemical_potentials_against_the_elements_eV": {"Ga": -0.53, "P": -0.53, "Sc": -0.59, "Re": -0.3}, "cells": [{"contact_face": "(0001)", "contact_strains_percent": [3.5, -0.4], "area_angstrom2": 74.3, "formula": "Ga40P45Re39Sc28", "electron_barrier_eV": 0.93, "hole_barrier_eV": 1.31, "interface_energy_J_per_m2": 0.02, "rough_electron_barriers_at_the_semiconductors_upper_and_lower_faces_from_the_field_in_its_middle_eV": [0.64, 1.22], "depth_of_the_deepest_atom_whose_bonding_differs_from_the_bulks_angstrom": 4.0, "k_mesh": [6, 2, 1], "largest_force_eV_per_angstrom": 0.067, "relaxation_settled": true, "thickest_mixed_layer_angstrom": 1.1, "contact_atoms": 67, "contact_atoms_over_3.6_angstrom_from_the_semiconductors": 45, "structure_from_the_learned_potential": {"lattice_angstrom": [[3.854, 3.854, 0.0], [-11.561, 7.707, 0.0], [-2.686, 2.868, 38.686]], "species": ["Re", "Re", "Re", "Re", "Re", "Re", "Re", "Re", "Re", "Sc", "Sc", "Sc", "Re", "Re", "Re", "Sc", "Sc", "Sc", "P", "P", "P", "P", "Ga", "P", "Sc", "Sc", "Ga", "Ga", "Ga", "Ga", "P", "P", "P", "P", "P", "Ga", "Ga", "Ga", "Ga", "Ga", "P", "P", "P", "P", "P", "Ga", "Ga", "Ga", "Ga", "Ga", "P", "P", "P", "P", "P", "Ga", "Ga", "Ga", "Ga", "Ga", "P", "P", "P", "P", "P", "Ga", "Ga", "Ga", "Ga", "Ga", "P", "P", "P", "P", "P", "Ga", "Ga", "Ga", "Ga", "Ga", "P", "P", "P", "P", "P", "Ga", "Ga", "Ga", "Ga", "Ga", "P", "P", "P", "P", "P", "Ga", "Ga", "Ga", "Ga", "Ga", "Sc", "Sc", "P", "P", "P", "P", "P", "Sc", "Sc", "Sc", "Re", "Re", "Re", "Sc", "Sc", "Sc", "Re", "Re", "Re", "Re", "Re", "Re", "Re", "Re", "Re", "Sc", "Sc", "Sc", "Re", "Re", "Re", "Sc", "Sc", "Sc", "Re", "Re", "Re", "Re", "Re", "Re", "Re", "Re", "Re", "Sc", "Sc", "Sc", "Re", "Re", "Re", "Sc", "Sc", "Sc"], "cartesian_positions_angstrom": [[-1.899, 3.282, -14.448], [0.126, 5.298, -14.43], [-2.571, 5.975, -14.424], [-7.058, 4.592, -14.378], [-5.037, 6.606, -14.371], [-1.285, 0.81, -14.357], [-7.747, 7.275, -14.313], [-8.368, 9.717, -14.276], [-10.25, 7.853, -14.26], [-4.511, 4.04, -12.918], [0.655, 2.792, -12.831], [-5.785, 9.149, -12.774], [-1.483, 4.901, -12.408], [-6.611, 6.142, -12.299], [-7.835, 11.307, -12.099], [-2.315, 1.937, -11.802], [-3.6, 6.974, -11.704], [-8.823, 8.199, -11.702], [-3.081, 4.362, -10.734], [-1.054, 6.464, -10.653], [0.156, 1.554, -10.526], [-8.022, 5.515, -10.443], [-6.132, 7.693, -10.348], [-7.521, 9.843, -10.182], [-0.484, 4.002, -9.805], [-5.415, 5.074, -9.642], [-2.059, 1.764, -9.029], [-9.573, 9.596, -8.911], [-5.694, 9.781, -8.616], [-2.69, 5.996, -8.679], [-5.788, 7.6, -7.679], [1.91, 3.815, -7.519], [-1.908, 3.843, -7.566], [-9.598, 7.826, -7.375], [-5.804, 3.966, -7.388], [-7.716, 11.559, -6.098], [-3.893, 7.718, -6.14], [-7.616, 7.711, -6.138], [-0.025, 3.853, -6.12], [-3.863, 3.838, -6.125], [0.0, 1.927, -4.769], [-7.708, 5.781, -4.769], [-7.708, 9.634, -4.769], [0.0, 5.781, -4.769], [-3.854, 5.781, -4.769], [-5.781, 9.634, -3.406], [-1.927, 5.781, -3.406], [-5.781, 5.781, -3.406], [1.927, 1.927, -3.406], [-1.927, 1.927, -3.406], [-9.634, 7.708, -2.044], [-1.927, 7.708, -2.044], [-5.781, 7.708, -2.044], [1.927, 3.854, -2.044], [-1.927, 3.854, -2.044], [-3.854, 7.708, -0.681], [0.0, 3.854, -0.681], [-3.854, 3.854, -0.681], [-7.708, 7.708, -0.681], [3.854, 3.854, -0.681], [-7.708, 5.781, 0.681], [0.0, 5.781, 0.681], [-3.854, 5.781, 0.681], [-7.708, 9.634, 0.681], [0.0, 1.927, 0.681], [-1.927, 5.781, 2.044], [-9.634, 9.634, 2.044], [-1.927, 1.927, 2.044], [-5.781, 5.781, 2.044], [-5.781, 9.634, 2.044], [-1.927, 7.708, 3.406], [1.927, 3.854, 3.406], [-1.927, 3.854, 3.406], [-5.781, 7.708, 3.406], [-9.634, 7.708, 3.406], [0.0, 3.854, 4.769], [-7.708, 7.708, 4.769], [3.854, 3.854, 4.769], [-3.854, 3.854, 4.769], [-3.854, 7.708, 4.769], [0.03, 5.768, 6.165], [-7.77, 9.624, 6.15], [-0.023, 1.948, 6.182], [-3.805, 5.787, 6.12], [-7.705, 5.775, 6.12], [-5.744, 5.816, 7.408], [-5.808, 9.565, 7.411], [-1.893, 5.766, 7.5], [1.879, 1.969, 7.56], [-1.928, 1.96, 7.569], [-5.595, 3.912, 8.744], [-9.806, 7.606, 8.753], [-5.771, 7.673, 8.855], [-1.939, 3.897, 9.019], [1.876, 3.923, 9.038], [-3.556, 7.784, 10.069], [-8.017, 7.426, 10.116], [-7.676, 11.141, 10.323], [-3.893, 4.092, 10.414], [-0.092, 3.945, 10.527], [-1.705, 1.814, 11.263], [-5.808, 7.508, 11.517], [-7.862, 9.197, 11.634], [-3.589, 6.115, 11.799], [-7.668, 5.564, 11.888], [-0.333, 6.079, 11.928], [0.536, 1.029, 12.168], [-5.208, 4.62, 13.194], [0.142, 3.448, 13.264], [-6.196, 10.081, 13.35], [-9.236, 9.09, 13.628], [-4.246, 7.685, 13.765], [-2.859, 2.603, 13.826], [-2.108, 5.516, 14.141], [-0.754, 0.522, 14.364], [-7.146, 6.938, 14.36], [-2.66, 8.117, 15.779], [-4.027, 3.676, 15.807], [-7.715, 9.516, 15.834], [-4.641, 6.127, 15.809], [1.228, 2.447, 15.847], [-5.285, 8.881, 15.847], [-9.692, 7.564, 15.865], [0.542, 4.881, 15.846], [-1.283, 3.075, 15.844], [-2.054, 5.584, 17.41], [-0.732, 0.491, 17.468], [-7.155, 6.888, 17.451], [-2.903, 2.602, 17.919], [-9.299, 9.036, 18.032], [-4.183, 7.734, 17.939], [0.101, 3.469, 18.478], [-6.308, 9.898, 18.477], [-5.046, 4.729, 18.447], [-3.069, 6.626, 20.048], [-1.802, 1.511, 20.095], [-8.202, 7.929, 20.09], [-0.612, 6.013, 20.062], [0.665, 0.895, 20.106], [-5.735, 7.305, 20.065], [-2.463, 4.156, 20.066], [2.675, 2.899, 20.103], [-7.593, 5.447, 20.072], [0.086, 3.472, 21.725], [-6.326, 9.907, 21.688], [-5.017, 4.722, 21.668], [-2.886, 2.593, 22.196], [-9.328, 9.052, 22.212], [-4.18, 7.747, 22.173], [-2.023, 5.579, 22.71], [-0.77, 0.479, 22.757], [-7.164, 6.892, 22.676]]}, "structure_relaxed_in_r2scan": {"lattice_angstrom": [[3.854, 3.854, 0.0], [-11.561, 7.707, 0.0], [-2.64, 2.857, 38.698]], "species": ["Re", "Re", "Re", "Re", "Re", "Re", "Re", "Re", "Re", "Sc", "Sc", "Sc", "Re", "Re", "Re", "Sc", "Sc", "Sc", "P", "P", "P", "P", "Ga", "P", "Sc", "Sc", "Ga", "Ga", "Ga", "Ga", "P", "P", "P", "P", "P", "Ga", "Ga", "Ga", "Ga", "Ga", "P", "P", "P", "P", "P", "Ga", "Ga", "Ga", "Ga", "Ga", "P", "P", "P", "P", "P", "Ga", "Ga", "Ga", "Ga", "Ga", "P", "P", "P", "P", "P", "Ga", "Ga", "Ga", "Ga", "Ga", "P", "P", "P", "P", "P", "Ga", "Ga", "Ga", "Ga", "Ga", "P", "P", "P", "P", "P", "Ga", "Ga", "Ga", "Ga", "Ga", "P", "P", "P", "P", "P", "Ga", "Ga", "Ga", "Ga", "Ga", "Sc", "Sc", "P", "P", "P", "P", "P", "Sc", "Sc", "Sc", "Re", "Re", "Re", "Sc", "Sc", "Sc", "Re", "Re", "Re", "Re", "Re", "Re", "Re", "Re", "Re", "Sc", "Sc", "Sc", "Re", "Re", "Re", "Sc", "Sc", "Sc", "Re", "Re", "Re", "Re", "Re", "Re", "Re", "Re", "Re", "Sc", "Sc", "Sc", "Re", "Re", "Re", "Sc", "Sc", "Sc"], "cartesian_positions_angstrom": [[-1.946, 3.33, -14.458], [0.069, 5.332, -14.445], [-2.616, 6.008, -14.433], [-7.086, 4.654, -14.376], [-5.078, 6.642, -14.382], [-1.321, 0.844, -14.369], [-7.746, 7.302, -14.348], [-8.388, 9.766, -14.324], [-10.26, 7.911, -14.318], [-4.532, 4.055, -12.923], [0.622, 2.805, -12.87], [-5.804, 9.212, -12.823], [-1.507, 4.904, -12.403], [-6.598, 6.204, -12.286], [-7.821, 11.334, -12.174], [-2.326, 1.93, -11.828], [-3.593, 7.012, -11.732], [-8.823, 8.226, -11.744], [-3.109, 4.327, -10.714], [-1.052, 6.465, -10.631], [0.116, 1.555, -10.54], [-8.033, 5.504, -10.452], [-6.126, 7.75, -10.363], [-7.554, 9.873, -10.211], [-0.523, 4.005, -9.803], [-5.416, 5.099, -9.654], [-2.079, 1.751, -9.031], [-9.601, 9.605, -8.952], [-5.726, 9.81, -8.649], [-2.634, 6.01, -8.698], [-5.796, 7.631, -7.692], [1.906, 3.81, -7.524], [-1.919, 3.822, -7.548], [-9.606, 7.843, -7.387], [-5.806, 3.977, -7.38], [-7.726, 11.559, -6.114], [-3.912, 7.72, -6.159], [-7.618, 7.711, -6.153], [-0.031, 3.85, -6.133], [-3.864, 3.838, -6.129], [0.0, 1.927, -4.769], [-7.708, 5.781, -4.769], [-7.708, 9.634, -4.769], [0.0, 5.781, -4.769], [-3.854, 5.781, -4.769], [-5.781, 9.634, -3.406], [-1.927, 5.781, -3.406], [-5.781, 5.781, -3.406], [1.927, 1.927, -3.406], [-1.927, 1.927, -3.406], [-9.634, 7.708, -2.044], [-1.927, 7.708, -2.044], [-5.781, 7.708, -2.044], [1.927, 3.854, -2.044], [-1.927, 3.854, -2.044], [-3.854, 7.708, -0.681], [0.0, 3.854, -0.681], [-3.854, 3.854, -0.681], [-7.708, 7.708, -0.681], [3.854, 3.854, -0.681], [-7.708, 5.781, 0.681], [0.0, 5.781, 0.681], [-3.854, 5.781, 0.681], [-7.708, 9.634, 0.681], [0.0, 1.927, 0.681], [-1.927, 5.781, 2.044], [-9.634, 9.634, 2.044], [-1.927, 1.927, 2.044], [-5.781, 5.781, 2.044], [-5.781, 9.634, 2.044], [-1.927, 7.708, 3.406], [1.927, 3.854, 3.406], [-1.927, 3.854, 3.406], [-5.781, 7.708, 3.406], [-9.634, 7.708, 3.406], [0.0, 3.854, 4.769], [-7.708, 7.708, 4.769], [3.854, 3.854, 4.769], [-3.854, 3.854, 4.769], [-3.854, 7.708, 4.769], [0.035, 5.769, 6.166], [-7.762, 9.626, 6.145], [-0.022, 1.951, 6.18], [-3.817, 5.785, 6.107], [-7.71, 5.777, 6.103], [-5.755, 5.812, 7.404], [-5.801, 9.568, 7.422], [-1.902, 5.757, 7.495], [1.884, 1.967, 7.571], [-1.922, 1.954, 7.602], [-5.599, 3.903, 8.72], [-9.787, 7.61, 8.766], [-5.767, 7.67, 8.826], [-1.966, 3.918, 9.025], [1.902, 3.906, 9.052], [-3.57, 7.769, 10.046], [-7.983, 7.427, 10.124], [-7.637, 11.113, 10.352], [-3.947, 4.111, 10.434], [-0.086, 4.016, 10.493], [-1.647, 1.837, 11.254], [-5.767, 7.477, 11.53], [-7.852, 9.183, 11.663], [-3.492, 6.156, 11.849], [-7.605, 5.534, 11.888], [-0.264, 6.103, 11.939], [0.569, 1.027, 12.191], [-5.141, 4.619, 13.181], [0.216, 3.466, 13.258], [-6.136, 10.029, 13.357], [-9.2, 9.07, 13.721], [-4.152, 7.673, 13.762], [-2.772, 2.583, 13.84], [-2.052, 5.541, 14.158], [-0.706, 0.501, 14.396], [-7.099, 6.92, 14.396], [-2.618, 8.165, 15.806], [-3.973, 3.696, 15.815], [-7.676, 9.508, 15.856], [-4.591, 6.148, 15.838], [1.223, 2.445, 15.859], [-5.237, 8.857, 15.876], [-9.675, 7.531, 15.865], [0.575, 4.917, 15.856], [-1.274, 3.071, 15.865], [-1.99, 5.594, 17.409], [-0.682, 0.477, 17.482], [-7.115, 6.894, 17.46], [-2.832, 2.602, 17.952], [-9.244, 9.044, 17.962], [-4.12, 7.726, 17.936], [0.177, 3.466, 18.526], [-6.254, 9.883, 18.515], [-4.972, 4.719, 18.472], [-3.004, 6.615, 20.053], [-1.721, 1.488, 20.105], [-8.147, 7.918, 20.084], [-0.517, 5.999, 20.087], [0.771, 0.881, 20.107], [-5.667, 7.287, 20.064], [-2.387, 4.133, 20.08], [2.754, 2.865, 20.098], [-7.528, 5.419, 20.059], [0.165, 3.458, 21.699], [-6.269, 9.888, 21.658], [-4.975, 4.727, 21.634], [-2.835, 2.596, 22.234], [-9.265, 9.04, 22.235], [-4.125, 7.734, 22.176], [-1.989, 5.589, 22.702], [-0.72, 0.485, 22.751], [-7.139, 6.892, 22.68]]}}, {"contact_face": "(10-10)", "contact_strains_percent": [3.5, -4.6], "area_angstrom2": 89.1, "formula": "Ga49P54Re48Sc31", "electron_barrier_eV": 1.23, "hole_barrier_eV": 1.01, "interface_energy_J_per_m2": 0.39, "rough_electron_barriers_at_the_semiconductors_upper_and_lower_faces_from_the_field_in_its_middle_eV": [1.38, 1.07], "k_mesh": [6, 2, 1], "largest_force_eV_per_angstrom": 0.052, "relaxation_settled": true, "thickest_mixed_layer_angstrom": 1.9, "contact_atoms": 79, "contact_atoms_over_3.6_angstrom_from_the_semiconductors": 50, "structure_from_the_learned_potential": {"lattice_angstrom": [[3.854, 3.854, 0.0], [-11.561, 11.561, 0.0], [1.768, -4.283, 38.314]], "species": ["Re", "Re", "Re", "Re", "Re", "Re", "Re", "Re", "Sc", "Sc", "Sc", "Re", "Sc", "Re", "P", "P", "P", "Sc", "Sc", "Sc", "P", "P", "Ga", "Sc", "P", "Ga", "Ga", "Ga", "Ga", "Ga", "Ga", "P", "P", "P", "P", "P", "P", "Ga", "Ga", "Ga", "Ga", "Ga", "Ga", "P", "P", "P", "P", "P", "P", "Ga", "Ga", "Ga", "Ga", "Ga", "Ga", "P", "P", "P", "P", "P", "P", "Ga", "Ga", "Ga", "Ga", "Ga", "Ga", "P", "P", "P", "P", "P", "P", "Ga", "Ga", "Ga", "Ga", "Ga", "Ga", "P", "P", "P", "P", "P", "P", "Ga", "Ga", "Ga", "Ga", "Ga", "Ga", "P", "P", "P", "P", "P", "P", "Ga", "Ga", "Ga", "Ga", "Ga", "Ga", "P", "P", "P", "P", "P", "P", "Ga", "Ga", "Ga", "Ga", "Ga", "Ga", "P", "P", "Sc", "Sc", "P", "P", "Sc", "P", "P", "Re", "Sc", "Re", "Sc", "Sc", "Sc", "Re", "Re", "Re", "Re", "Re", "Re", "Re", "Re", "Re", "Re", "Re", "Re", "Sc", "Sc", "Sc", "Sc", "Re", "Re", "Re", "Re", "Sc", "Sc", "Sc", "Sc", "Re", "Re", "Re", "Re", "Re", "Re", "Re", "Re", "Re", "Re", "Re", "Re", "Sc", "Sc", "Sc", "Sc", "Re", "Re", "Re", "Re", "Sc", "Sc", "Sc", "Sc", "Re", "Re", "Re", "Re"], "cartesian_positions_angstrom": [[-3.454, 9.729, -14.463], [-6.283, 12.619, -14.297], [2.315, 3.985, -14.316], [-0.608, 6.854, -14.295], [-1.987, 2.568, -13.592], [-0.112, 4.391, -13.612], [-5.924, 10.149, -13.529], [-7.69, 8.36, -13.497], [-8.656, 11.131, -12.881], [-2.906, 5.261, -13.001], [0.669, 1.661, -12.841], [-7.728, 14.121, -12.767], [-5.084, 7.466, -12.731], [-2.1, 8.256, -12.663], [-3.847, 10.07, -12.138], [-1.139, 3.694, -11.586], [-7.106, 9.656, -11.415], [-0.168, 6.487, -11.347], [-5.846, 12.129, -11.325], [1.871, 4.131, -11.342], [-8.632, 13.036, -10.871], [-4.672, 5.268, -10.823], [-2.891, 6.863, -10.683], [-10.61, 11.228, -10.24], [-0.236, 2.033, -10.136], [-1.472, 5.877, -8.844], [-6.706, 9.545, -8.882], [1.422, 5.88, -8.862], [1.788, 2.006, -8.745], [-5.506, 5.698, -8.697], [-9.165, 9.483, -8.768], [-1.866, 7.679, -7.376], [-5.785, 11.402, -7.543], [-1.931, 3.926, -7.548], [-5.762, 7.721, -7.617], [-9.653, 11.533, -7.506], [1.909, 3.951, -7.487], [-7.698, 7.657, -6.168], [-7.668, 11.567, -6.143], [0.069, 7.74, -6.073], [-3.869, 7.717, -6.119], [-0.004, 0.006, -6.109], [-0.036, 3.839, -6.126], [-7.708, 9.634, -4.769], [-7.708, 13.488, -4.769], [-3.854, 5.781, -4.769], [-3.854, 9.634, -4.769], [0.0, 1.927, -4.769], [0.0, 5.781, -4.769], [-5.781, 5.781, -3.406], [-5.781, 9.634, -3.406], [1.927, 5.781, -3.406], [-1.927, 5.781, -3.406], [-9.634, 9.634, -3.406], [1.927, 1.927, -3.406], [-5.781, 7.708, -2.044], [-5.781, 11.561, -2.044], [-1.927, 3.854, -2.044], [-1.927, 7.708, -2.044], [-9.634, 11.561, -2.044], [1.927, 3.854, -2.044], [0.0, 7.708, -0.681], [-3.854, 7.708, -0.681], [0.0, 0.0, -0.681], [0.0, 3.854, -0.681], [-3.854, 11.561, -0.681], [-7.708, 11.561, -0.681], [-3.854, 5.781, 0.681], [-3.854, 9.634, 0.681], [0.0, 1.927, 0.681], [0.0, 5.781, 0.681], [-7.708, 9.634, 0.681], [-7.708, 13.488, 0.681], [1.927, 5.781, 2.044], [-1.927, 5.781, 2.044], [-9.634, 9.634, 2.044], [1.927, 1.927, 2.044], [-5.781, 5.781, 2.044], [-5.781, 9.634, 2.044], [-1.927, 3.854, 3.406], [-1.927, 7.708, 3.406], [-9.634, 11.561, 3.406], [1.927, 3.854, 3.406], [-5.781, 7.708, 3.406], [-5.781, 11.561, 3.406], [0.0, 0.0, 4.769], [0.0, 3.854, 4.769], [-3.854, 11.561, 4.769], [-7.708, 11.561, 4.769], [0.0, 7.708, 4.769], [-3.854, 7.708, 4.769], [-0.027, 1.909, 6.142], [-0.034, 5.811, 6.144], [-7.71, 9.625, 6.11], [-7.684, 13.493, 6.085], [-3.842, 5.769, 6.17], [-3.818, 9.634, 6.146], [-9.585, 13.474, 7.423], [-5.783, 13.435, 7.478], [-5.778, 9.647, 7.467], [1.873, 5.775, 7.501], [-1.93, 5.769, 7.555], [-5.756, 5.838, 7.565], [1.718, 3.781, 8.772], [-9.638, 11.535, 8.778], [-5.994, 11.553, 8.829], [-5.632, 7.776, 8.885], [-1.88, 7.718, 8.955], [-1.73, 3.853, 8.976], [-7.762, 7.815, 9.764], [-0.161, 0.261, 9.822], [-3.706, 3.782, 10.155], [0.131, 2.731, 10.236], [-9.215, 11.456, 11.09], [-2.479, 8.021, 11.214], [-7.54, 13.914, 11.408], [-4.202, 5.728, 11.485], [-6.341, 11.51, 11.523], [-5.426, 8.136, 11.565], [-7.79, 9.414, 11.564], [-3.962, 10.203, 11.637], [-1.339, 4.895, 11.829], [1.319, 6.134, 11.895], [0.811, 2.956, 12.614], [-8.786, 12.912, 13.165], [-0.351, 0.445, 13.219], [-3.169, 6.782, 13.337], [-0.233, 7.666, 13.403], [-9.638, 9.934, 13.414], [-2.294, 9.75, 13.496], [-7.066, 8.834, 13.924], [-1.309, 2.975, 14.0], [0.767, 5.037, 14.01], [-4.899, 10.816, 13.957], [-7.347, 11.388, 14.682], [-4.66, 8.305, 14.775], [-1.681, 5.378, 14.826], [1.247, 2.616, 14.97], [-2.18, 7.854, 15.695], [-7.832, 13.773, 15.622], [-4.179, 5.862, 15.707], [-9.845, 11.763, 15.608], [0.566, 7.026, 16.375], [-5.12, 12.875, 16.29], [2.805, 4.878, 16.326], [-3.036, 10.647, 16.334], [-0.249, 4.029, 16.419], [-6.002, 9.838, 16.315], [-1.243, 8.82, 17.849], [-6.943, 14.648, 17.817], [-2.06, 5.796, 17.893], [-7.759, 11.624, 17.816], [-4.271, 8.016, 17.861], [1.589, 2.244, 17.874], [0.68, 4.944, 18.623], [-5.093, 10.742, 18.584], [-1.167, 3.089, 18.618], [-6.936, 8.909, 18.584], [3.145, 4.507, 19.386], [-2.67, 10.296, 19.406], [0.227, 7.385, 19.428], [-5.51, 13.182, 19.378], [-4.084, 5.988, 20.198], [-9.82, 11.774, 20.168], [-2.229, 7.84, 20.203], [-7.972, 13.625, 20.177], [-1.347, 5.109, 20.924], [-7.105, 10.916, 20.91], [0.858, 2.92, 20.932], [-4.93, 8.724, 20.93], [1.682, 5.941, 20.976], [-4.085, 11.757, 20.968], [-3.145, 6.933, 22.401], [-8.913, 12.698, 22.364], [-0.121, 7.735, 22.488], [-5.898, 13.536, 22.437], [-2.306, 9.953, 22.47], [3.481, 4.14, 22.426], [-1.267, 2.993, 23.163], [-7.025, 8.823, 23.165], [0.744, 5.002, 23.163], [-5.021, 10.829, 23.168]]}, "structure_relaxed_in_r2scan": {"lattice_angstrom": [[3.854, 3.854, 0.0], [-11.561, 11.561, 0.0], [1.712, -4.319, 38.342]], "species": ["Re", "Re", "Re", "Re", "Re", "Re", "Re", "Re", "Sc", "Sc", "Sc", "Re", "Sc", "Re", "P", "P", "P", "Sc", "Sc", "Sc", "P", "P", "Ga", "Sc", "P", "Ga", "Ga", "Ga", "Ga", "Ga", "Ga", "P", "P", "P", "P", "P", "P", "Ga", "Ga", "Ga", "Ga", "Ga", "Ga", "P", "P", "P", "P", "P", "P", "Ga", "Ga", "Ga", "Ga", "Ga", "Ga", "P", "P", "P", "P", "P", "P", "Ga", "Ga", "Ga", "Ga", "Ga", "Ga", "P", "P", "P", "P", "P", "P", "Ga", "Ga", "Ga", "Ga", "Ga", "Ga", "P", "P", "P", "P", "P", "P", "Ga", "Ga", "Ga", "Ga", "Ga", "Ga", "P", "P", "P", "P", "P", "P", "Ga", "Ga", "Ga", "Ga", "Ga", "Ga", "P", "P", "P", "P", "P", "P", "Ga", "Ga", "Ga", "Ga", "Ga", "Ga", "P", "P", "Sc", "Sc", "P", "P", "Sc", "P", "P", "Re", "Sc", "Re", "Sc", "Sc", "Sc", "Re", "Re", "Re", "Re", "Re", "Re", "Re", "Re", "Re", "Re", "Re", "Re", "Sc", "Sc", "Sc", "Sc", "Re", "Re", "Re", "Re", "Sc", "Sc", "Sc", "Sc", "Re", "Re", "Re", "Re", "Re", "Re", "Re", "Re", "Re", "Re", "Re", "Re", "Sc", "Sc", "Sc", "Sc", "Re", "Re", "Re", "Re", "Sc", "Sc", "Sc", "Sc", "Re", "Re", "Re", "Re"], "cartesian_positions_angstrom": [[-3.388, 9.759, -14.452], [-6.264, 12.69, -14.317], [2.405, 3.987, -14.321], [-0.582, 6.91, -14.314], [-1.957, 2.584, -13.556], [-0.072, 4.44, -13.577], [-5.876, 10.204, -13.512], [-7.657, 8.394, -13.484], [-8.602, 11.176, -12.877], [-2.88, 5.292, -12.972], [0.747, 1.708, -12.826], [-7.676, 14.149, -12.755], [-5.05, 7.468, -12.699], [-2.088, 8.267, -12.648], [-3.836, 10.105, -12.129], [-1.109, 3.727, -11.583], [-7.084, 9.693, -11.387], [-0.177, 6.521, -11.372], [-5.798, 12.187, -11.34], [1.966, 4.226, -11.354], [-8.52, 13.085, -10.828], [-4.639, 5.306, -10.817], [-2.915, 6.96, -10.649], [-10.513, 11.221, -10.26], [-0.116, 2.047, -10.14], [-1.489, 5.869, -8.866], [-6.663, 9.569, -8.877], [1.453, 5.88, -8.939], [1.871, 2.029, -8.736], [-5.45, 5.696, -8.688], [-9.137, 9.469, -8.746], [-1.887, 7.676, -7.384], [-5.783, 11.409, -7.525], [-1.948, 3.914, -7.568], [-5.76, 7.717, -7.616], [-9.653, 11.54, -7.504], [1.909, 3.978, -7.49], [-7.691, 7.653, -6.168], [-7.681, 11.568, -6.142], [0.063, 7.735, -6.091], [-3.872, 7.721, -6.126], [-0.009, 0.01, -6.123], [-0.042, 3.84, -6.148], [-7.708, 9.634, -4.769], [-7.708, 13.488, -4.769], [-3.854, 5.781, -4.769], [-3.854, 9.634, -4.769], [0.0, 1.927, -4.769], [0.0, 5.781, -4.769], [-5.781, 5.781, -3.406], [-5.781, 9.634, -3.406], [1.927, 5.781, -3.406], [-1.927, 5.781, -3.406], [-9.634, 9.634, -3.406], [1.927, 1.927, -3.406], [-5.781, 7.708, -2.044], [-5.781, 11.561, -2.044], [-1.927, 3.854, -2.044], [-1.927, 7.708, -2.044], [-9.634, 11.561, -2.044], [1.927, 3.854, -2.044], [0.0, 7.708, -0.681], [-3.854, 7.708, -0.681], [0.0, 0.0, -0.681], [0.0, 3.854, -0.681], [-3.854, 11.561, -0.681], [-7.708, 11.561, -0.681], [-3.854, 5.781, 0.681], [-3.854, 9.634, 0.681], [0.0, 1.927, 0.681], [0.0, 5.781, 0.681], [-7.708, 9.634, 0.681], [-7.708, 13.488, 0.681], [1.927, 5.781, 2.044], [-1.927, 5.781, 2.044], [-9.634, 9.634, 2.044], [1.927, 1.927, 2.044], [-5.781, 5.781, 2.044], [-5.781, 9.634, 2.044], [-1.927, 3.854, 3.406], [-1.927, 7.708, 3.406], [-9.634, 11.561, 3.406], [1.927, 3.854, 3.406], [-5.781, 7.708, 3.406], [-5.781, 11.561, 3.406], [0.0, 0.0, 4.769], [0.0, 3.854, 4.769], [-3.854, 11.561, 4.769], [-7.708, 11.561, 4.769], [0.0, 7.708, 4.769], [-3.854, 7.708, 4.769], [-0.016, 1.91, 6.142], [-0.033, 5.811, 6.134], [-7.706, 9.628, 6.114], [-7.675, 13.492, 6.086], [-3.851, 5.773, 6.161], [-3.823, 9.634, 6.148], [-9.576, 13.47, 7.43], [-5.78, 13.45, 7.489], [-5.776, 9.639, 7.478], [1.871, 5.785, 7.497], [-1.935, 5.778, 7.546], [-5.755, 5.817, 7.569], [1.736, 3.791, 8.764], [-9.634, 11.545, 8.797], [-5.993, 11.559, 8.825], [-5.62, 7.762, 8.889], [-1.866, 7.699, 8.957], [-1.74, 3.872, 8.95], [-7.758, 7.814, 9.758], [-0.156, 0.306, 9.849], [-3.695, 3.745, 10.168], [0.107, 2.772, 10.198], [-9.203, 11.438, 11.117], [-2.489, 8.015, 11.228], [-7.54, 13.932, 11.398], [-4.272, 5.682, 11.464], [-6.343, 11.54, 11.504], [-5.451, 8.107, 11.568], [-7.782, 9.402, 11.61], [-4.007, 10.2, 11.653], [-1.3, 4.841, 11.845], [1.301, 6.108, 11.883], [0.735, 2.923, 12.611], [-8.786, 12.9, 13.178], [-0.284, 0.41, 13.259], [-3.206, 6.747, 13.299], [-0.251, 7.651, 13.416], [-9.625, 9.919, 13.453], [-2.316, 9.727, 13.518], [-7.069, 8.811, 13.952], [-1.303, 2.977, 14.013], [0.75, 4.998, 14.009], [-4.895, 10.805, 13.945], [-7.358, 11.401, 14.711], [-4.651, 8.255, 14.788], [-1.725, 5.408, 14.84], [1.28, 2.602, 14.968], [-2.203, 7.834, 15.694], [-7.832, 13.736, 15.64], [-4.18, 5.856, 15.703], [-9.806, 11.755, 15.661], [0.561, 6.989, 16.394], [-5.104, 12.861, 16.347], [2.78, 4.889, 16.338], [-3.064, 10.624, 16.371], [-0.252, 3.995, 16.429], [-6.009, 9.818, 16.315], [-1.248, 8.806, 17.848], [-6.932, 14.662, 17.829], [-2.078, 5.789, 17.894], [-7.764, 11.634, 17.866], [-4.256, 7.988, 17.88], [1.601, 2.234, 17.892], [0.684, 4.94, 18.652], [-5.107, 10.729, 18.612], [-1.175, 3.081, 18.643], [-6.926, 8.896, 18.618], [3.144, 4.507, 19.408], [-2.668, 10.298, 19.419], [0.223, 7.375, 19.446], [-5.512, 13.174, 19.41], [-4.078, 5.979, 20.209], [-9.816, 11.773, 20.192], [-2.221, 7.833, 20.199], [-7.966, 13.626, 20.192], [-1.341, 5.091, 20.93], [-7.098, 10.897, 20.956], [0.848, 2.924, 20.946], [-4.927, 8.729, 20.95], [1.678, 5.938, 21.015], [-4.088, 11.743, 21.006], [-3.142, 6.901, 22.426], [-8.905, 12.684, 22.417], [-0.15, 7.754, 22.509], [-5.9, 13.545, 22.47], [-2.295, 9.932, 22.48], [3.495, 4.136, 22.446], [-1.263, 3.008, 23.187], [-6.99, 8.823, 23.198], [0.72, 4.98, 23.2], [-5.003, 10.819, 23.197]]}}], "notes_on_the_results": {"notes": ["in cells 1 and 2 the two interfaces together are rich in the semiconductor's anions, as the search could choose among a face's endings and add atoms; a real contact with fewer to draw on could have another barrier", "in 1 of its 2 cells the two crystals have mixed, so the interface isn't abrupt: the barrier there is that of the mixed layer found, and not of the contact's own crystal and face, and the interface energy includes the heat of that reaction, as far as this thin cell and short search let it go", "the search could add or remove atoms at the chemical potentials given, as if from a reservoir, and the interface energy includes what that gained; had the two crystals been their only source, with pure elements left over, the same cells would give 0.92 J/m², or less if those elements reacted in turn"]}, "run_times": ["structure search with the learned potential PET-MAD, 2 runs (152 to 182 atoms): 977 to 1,116 s each on 16 vCPUs (AMD EPYC).", "r²SCAN relaxation in our DFT code, 2 runs (152 to 182 atoms): 870 to 1,029 s each on 16 vCPUs (AMD EPYC).", "r²SCAN single point in our DFT code (152 atoms): 830 s on 16 vCPUs (AMD EPYC).", "r²SCAN single point in our DFT code (182 atoms): 168 s on 60 vCPUs (Intel Xeon)."]}